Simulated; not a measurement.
{"formula": "YAg2Zn4", "space_group": "I4/mmm", "property": "Bader charges", "method": {"name": "r²SCAN, with Bader's analysis of the density", "program": "our DFT code", "known_error": "In our tests on over 100 crystals, our DFT code's and VASP's mean charges of an element differed by 0.01 e in the median, and by about 0.3 e at most, in perchlorates, where our DFT code's match a calculation with all the electrons."}, "notes": ["A Bader charge is not an oxidation state: in a salt it's usually smaller, and in an alloy it also counts how the atoms share the space.", "Our own script averages the atoms' charges, and gives any maximum of the density on a bond between two like atoms of a non-metal or metalloid to those atoms.", "Electrons between the atoms, as in an electride, count as an atom's unless the density has a maximum there."], "structure": {"cell": {"a": 6.688, "c": 5.351}, "sites": [["Y", "2a", 0, 0, 0], ["Ag", "4d", 0, 0.5, 0.25], ["Zn", "8h", 0.3114, 0.3114, 0]], "relaxed_in": "r²SCAN", "starting_structure": "a calculated one from the Alexandria database"}, "values": {"mean_charges_e": {"Y": 1.64, "Ag": -0.38, "Zn": -0.22}, "mean_basin_volumes_Å3": {"Y": 16.4, "Ag": 18.7, "Zn": 16.5}}, "ground_state": {"method": "r²SCAN", "program": "our DFT code", "energy_above_hull_meV_per_atom": 46, "magnetic_order": "none"}, "run_times": {"this_property": ["Our DFT code, r²SCAN single point with Bader charges (7 atoms, 9×9×9 k-mesh): 16 s on 4 vCPUs (AMD EPYC)."]}}